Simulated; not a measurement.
{"formula": "Ba6AgP2", "space_group": "P-31m", "property": "magnetic ground state among collinear orders", "method": {"name": "r²SCAN+rVV10", "program": "dft", "known_error": "On metals with no moment on V to Ni or in an f shell in our tests, it told rightly whether a magnet has a net moment or is an antiferromagnet in 4 of 7, gave moments to 7 of 18 that have no magnetic order, and made weak magnets' moments several times too large. Its competing phases and elements may have used one too. Put on one zero, their energies agreed within 0.13 meV per atom in nine of ten, but about one magnetic run in fifty ended in another state."}, "notes": ["The moments are spins alone, and a site's is that within a sphere whose radius is about 0.4 of its atom's shortest bond.", "r²SCAN+rVV10 can give a metal moments that are too large, or that the real one lacks, and can choose the wrong order."], "caution": "Some of these results are doubtful; see the notes after them.", "values": {"magnetic_order": "ferromagnetic", "kind_of_order_is_decided_in_this_method": false, "net_moment_μB_per_formula_unit": 0.8, "magnetisation_T": 0.022, "site_moments_μB": {"Ag": -0.05}, "spin_polarisation_at_fermi_level_percent": -61, "list_of_orders": [{"order": "parallel spins", "energy_meV_per_magnetic_atom": 0}, {"order": "no moments", "energy_meV_per_magnetic_atom": 115}]}, "structure": {"cell": {"a": 7.964, "c": 7.813}, "sites": [["Ba", "6k", 0.3486, 0, 0.2662], ["Ag", "1a", 0, 0, 0], ["P", "2d", "1/3", "2/3", 0.5]], "relaxed_in": "r²SCAN+rVV10", "starting_structure": "a calculated one from the Alexandria database"}, "ground_state": {"method": "r²SCAN+rVV10", "program": "dft", "energy_above_hull_meV_per_atom": 64}, "notes_on_the_results": {"notes": ["By their coarse meshes of k-points, the list's energies can be several meV off.", "The polarisation is averaged over about 0.1 eV, and is negative since it favours the minority spin.", "The magnetic order is undecided, since no order with opposed spins was tried. The values are for parallel spins.", "This is the lowest state found from two collinear starts. The list's distances and energies, per Ag, are from rougher runs with fewer k-points, on the structure relaxed from parallel spins. With the two compared states relaxed and with the full k-points, the best other state lies 81 meV per Ag higher. Most of the moment lies outside the spheres of the atoms that count as magnetic, so these energies aren't couplings between those atoms' spins.", "It isn't a half-metal: the majority spin has a gap of 0.10 eV, but the Fermi level lies 0.20 eV below it."]}}